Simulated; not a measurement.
{"film": "amorphous InGaZnO₄ (cooled at 3 K/ps)", "defect": "one F in place of an O", "series": "F atoms in place of O in amorphous InGaZnO₄ (cooled at 3 K/ps), from site to site", "method": "Plane-wave PAW DFT in our DFT code, at the one k-point (¼, ¼, ¼) and at the film's own fixed lattice. r²SCAN found the structures, with the middle of a smooth cutoff at 330 eV in the searches and then at 540 eV. HSE06, DD-PBE0 and HISS are single points at those structures, at 510 eV. DD-PBE0 has 1/ε∞ = 0.275 of exact exchange, by the film's calculated ε∞, and HISS is a double range-separated hybrid. An even number of electrons was relaxed without spin, and then tested for a lower magnetic state in r²SCAN, but not in the hybrids. \"HSE06, relaxed\" is no single point, but has each structure converged again in HSE06. At each charge DFT relaxed starting structures about the site. Where a first round of those gave a form of the wanted sort, with an even number of electrons, a learned potential proposed more. The lowest form of that sort was taken, which needn't be the lowest in the cell. Where hops were searched, it then settled, step by step, into any lower minimum that it reaches with its charge kept, either over less than 0.2 eV or, if that minimum is no hop away, by a way no higher than its lowest hop. The film wasn't annealed about it. At +1 it's the ion F⁻ at the chosen O's site, or within 2.5 Å of it. At −1, r²SCAN searched for a form that traps two further electrons on metals, of which one lies within 4.2 Å of that site or of the ion. Where there is none, or the level (+1/−1) lies over the conduction edge, it's a shallow donor as far as this search shows, and any such trap is at most metastable. Its starts had the ion at or beside its site, so that form and level are for an ion that has had no time to diffuse away. Parting into a neutral vacancy and a distant ion is often lower, and is estimated apart, where both were calculated. That adds the vacancy's formation energy to that of the added ion that is its cell's lowest in r²SCAN, with no interaction or barrier. Charge 0 wasn't searched, since all three traps of one electron that we tested gave it to the band in a larger cell. A formation energy has the Fermi level at the same method's conduction edge, counts F from ½F₂ and O from ½O₂ at rest, and has Kumagai and Oba's correction for a charge's images. A level (q/q′) is the Fermi level at which those charges' lowest forms tie. Unless they say otherwise, levels are counted from the same method's conduction edge in the perfect cell, with its atoms at rest, so a positive one is in the band. The valence edge is that cell's highest filled level, and a level under it means that the holes would rather be in the band. Two charges' forms may lie at different places, and what is calculated from both then includes the energy of that move. The edges are from a 2×2×2 mesh through Γ. Electrons that spread over more than a quarter of the atoms are the band's, and give no value. Atoms' charges and spins, lengths and harmonic wavenumbers are r²SCAN's, the last with all but the defect's own atoms held. A free energy adds the ideal gases, those atoms' modes and an O₂'s spin states, less the chosen O's three modes for each O of the film that those atoms include or replace, and no other change in the film's vibrations or edges. To see whether the glass itself had relaxed, each of r²SCAN's forms was undone and relaxed, which can miss a gain. A form one hop away wasn't, and may include one. It's the end of a hop that was recorded, and others may end lower. In, Ga and Zn count as bonded to O, F or N within 2.65, 2.35 and 2.5 Å, and to Cl within 0.35 more. Two anions are bonded within 2.1 Å, or 2.3 with Cl. A metal's count of O leaves out an added O₂. Its bond to O is broken or made if it passes that length by 0.15 Å on both sides. Coordinates are in Å from the middle of the defect's anions, or from the O that has most of a lone hole, as are a form's distances to the chosen site and to other forms. The film's change leaves out any atom that is added or taken out, with its bonds.", "film's_making": "The film is modelled by 8 cubic, periodic and stoichiometric cells of 168 atoms, with no surface and no hydrogen of their own. A learned potential cooled each from a melt, at 3 K/ps from 1,900 to 700 K, at no pressure. r²SCAN relaxed the cells to zero pressure, though a cube keeps a shear stress of about 1 GPa, and aged them: it put a vacancy (neutral, and +2) or a proton at each O, or a hydride beside each metal atom, relaxed, undid that and relaxed again, and kept any form that was over 0.04 eV lower with no O–O or metal–metal bond. A wider search can still find lower ones. A sputtered or ALD film isn't made so, and its structure may differ.", "known_errors": "At 30 sites of ten such defects in three compositions, r²SCAN's search was repeated with up to twice the starts and other random shakes. Of their 55 forms, 51 kept their energy within 0.05 eV. The other four differed by 0.3 to 0.5 eV (20 to 35% of r²SCAN's mean gap), two each way, so a search can miss a lower form. The two that fell were among the five traps beside F or Cl, so the level (+1/−1) may well be too high, there by 0.15 eV. In cells four times as large, relaxed again in r²SCAN at the lower cutoff and with no new search, 55 formation energies moved by 0.13 eV, and 39 levels by 0.12 (root mean squares; both about 9% of that gap). Those of charged added O, of two holes and of two trapped electrons moved by up to 0.5. At the same structures, 16 r²SCAN levels differed in VASP by 0.04 eV, and 47 formation energies by 0.08 (root mean squares; 3 and 6% of that gap). From each method's conduction edge, 27 two-electron levels of added O, and of N, F or Cl in an O's place, lay on average 0.60 eV higher in r²SCAN than in the RPA with G₀W₀'s edge, and 0.42 higher in HSE06 (20 and 14% of G₀W₀'s gap). DD-PBE0's and HISS's differed from the RPA's by 2 and 4% of it (root mean squares).", "lab_check": "No energy or level of this defect in an amorphous film was compared with a measurement, so those and their trends with composition are unchecked. In crystals, the enthalpies of making ZnF₂ and GaF₃ from their metals' oxides and F₂, with O₂ given off, were compared with measured ones, at 298 K and with r²SCAN's harmonic modes. HSE06's were 2.5% off (0.05 eV for each F; a root mean square), within our bar of 0.2 eV, r²SCAN's and DD-PBE0's 3%, and HISS's 6%. In crystalline In₂O₃ and ZnO, r²SCAN's search found no form that traps further electrons. That agrees with measured films of In₂O₃ and (Mg,Zn)O, in which F is a shallow donor, though most of their F gives no carrier. HSE06's gap of amorphous InGaZnO₄ is 21% under measured ones, and DD-PBE0's and HISS's are 8 to 9% over.", "cell": {"atoms": "In24 Ga24 Zn24 O96", "side_Å": 12.9, "film's_density_g/cm³": 5.88}, "site": "cell 7, site 114 (In3Zn), an O that was chosen at random, apart from its cell's others", "that_O_in_the_perfect_film": {"its_metals_(and_how_many_O_each_has)": "Zn at 1.98 Å (4 O), In at 2.15 Å (7 O), In at 2.17 Å (6 O), In at 2.19 Å (5 O)", "Bader_charge_e": -1.29, "electron's_potential_energy_over_the_mean_at_O_eV": 0.35, "atoms_within_3.5_Å_of_it_xyz": "O 0.00 0.00 0.00; Zn -0.62 -1.87 0.20; In 1.83 -0.41 -1.05; In -0.60 0.74 1.95; In -0.85 1.60 -1.23; O -1.88 1.76 0.64; O 0.72 0.74 -2.47; O 1.33 -2.32 0.23; O -1.40 -1.38 2.06; O 2.51 1.63 -0.26; O 1.30 -0.29 2.74; O 0.91 2.25 1.87; Ga 2.39 1.08 1.60; O -3.10 -0.69 -0.46; O 3.18 -0.58 1.00; Ga 2.08 -1.90 1.91"}, "cell's_gap_eV": {"r²SCAN": 1.55, "HSE06": 2.64, "DD-PBE0": 3.58, "HISS": 3.56, "HSE06, relaxed": 2.7}, "calculated_static_permittivity_in_the_correction": 12.8, "charges": [{"charge": "+1", "starting_structures": "26", "it_is": "a fluoride ion", "its_anions": [{"atom": "F", "its_metals_(and_how_many_O_each_has)": "In at 2.19 Å (5 O), In at 2.20 Å (6 O), In at 2.40 Å (4 O)", "Bader_charge_e": -0.8}], "from_the_chosen_site_Å": 0.09, "film's_change": {"furthest_move": "Zn by 0.63 Å", "move_over_0.5_Å": "1 Zn", "bonds_made": "1 Zn–O"}, "atoms_within_3.5_Å_xyz": "F 0.00 0.00 0.00; In -0.65 0.73 1.96; In 1.82 -0.46 -1.14; In -0.99 1.70 -1.38; Zn -0.67 -2.45 0.42; O -1.86 1.71 0.55; O 0.54 0.62 -2.46; O 1.27 -2.29 0.14; O -1.40 -1.41 1.98; O 2.44 1.57 -0.37; O 1.25 -0.28 2.65; O 0.86 2.24 1.77; Ga 2.35 1.09 1.51; O -3.11 -0.67 -0.56; O 3.14 -0.59 0.91; Ga 2.06 -1.89 1.84", "its_own_atoms'_wavenumbers_cm⁻¹": [418, 268, 186], "formation_energy_eV": {"r²SCAN": -1.37, "HSE06": -1.1, "DD-PBE0": -0.71, "HISS": -0.71, "HSE06, relaxed": -1.07}, "of_which_the_images'_correction_in_r²SCAN_eV": 0.12, "to_add_for_a_free_energy_eV": {"against": "1 bar of F₂ and 0.2 bar of O₂", "400 °C": -0.13}}, {"charge": "−1", "starting_structures": "46, of which 35 shared their charge with a band, or had no bond to hold it", "it_is": "a fluoride ion, with two electrons trapped near it", "its_anions": [{"atom": "F", "its_metals_(and_how_many_O_each_has)": "Zn at 2.08 Å (3 O), In at 2.16 Å (5 O), In at 2.42 Å (5 O)", "Bader_charge_e": -0.8}], "trapped_electrons": {"of_the_highest_filled_level": "In with 3 O has 20% (and gains 0.71 e), In with 5 O has 13% (and gains 0.40 e)", "closest_of_those_metals": "In–In at 2.79 Å, against 3.13 in the perfect film"}, "from_the_chosen_site_Å": 0.29, "film's_change": {"furthest_move": "O by 2.00 Å", "move_over_0.5_Å": "6 O, 1 In, 1 Zn and 1 Ga", "bonds_broken": "2 In–O, 2 Ga–O and 1 Zn–O", "bonds_made": "1 In–O, 1 Ga–O and 4 Zn–O"}, "atoms_within_3.5_Å_xyz": "F 0.00 0.00 0.00; Zn -0.68 -1.96 0.14; In -0.78 0.84 1.83; In 2.10 -0.27 -1.18; O 0.43 0.78 -2.40; O 1.28 -2.22 0.01; In -1.10 1.96 -1.54; O -1.54 -1.23 1.88; O -1.84 1.98 0.44; O 0.92 2.12 1.59; O 1.10 -0.34 2.79; Ga 2.25 0.92 1.96; O 2.97 -0.46 1.02; Ga 1.91 -1.93 1.78; O -3.20 -0.40 -0.59", "its_own_atoms'_wavenumbers_cm⁻¹": [378, 310, 188], "trapped_electrons'_Kohn–Sham_level_from_the_conduction_edge_eV": {"r²SCAN": -0.56, "HSE06": -1.21, "DD-PBE0": -2.07, "HISS": -1.78, "HSE06, relaxed": -1.29}, "formation_energy_eV": {"r²SCAN": 1.5, "HSE06": 1.34, "DD-PBE0": 0.95, "HISS": 1.12, "HSE06, relaxed": 1.32}, "to_add_for_a_free_energy_eV": {"against": "1 bar of F₂ and 0.2 bar of O₂"}}], "between_the_charges'_forms_in_r²SCAN_Å": {"+1 and −1": 0.2}, "levels_from_the_conduction_edge_eV": {"(+1/−1)": {"r²SCAN": 1.44, "HSE06": 1.22, "DD-PBE0": 0.83, "HISS": 0.92, "HSE06, relaxed": 1.2}}, "stablest_of_these_charges_at_the_conduction_edge,_before_any_hop": {"r²SCAN": "+1", "HSE06": "+1", "DD-PBE0": "+1", "HISS": "+1", "HSE06, relaxed": "+1"}, "those_methods_agree_on_it": true, "formation_energy_of_this_site's_bare_vacancy,_before_any_settling_elsewhere,_by_charge_eV": {"+2": {"r²SCAN": 3.08, "HSE06": 3.32, "DD-PBE0": 4.18, "HISS": 4.46, "HSE06, relaxed": 3.39}, "0": {"r²SCAN": 4.15, "HSE06": 3.91, "DD-PBE0": 4.0, "HISS": 4.39, "HSE06, relaxed": 3.89}}, "energy_of_filling_it_from_½F₂,_with_electrons_at_the_conduction_edge_eV": {"from charge 0 to +1": {"r²SCAN": -5.52, "HSE06": -5.02, "DD-PBE0": -4.7, "HISS": -5.11, "HSE06, relaxed": -4.96}, "from charge +2 to +1": {"r²SCAN": -4.45, "HSE06": -4.42, "DD-PBE0": -4.89, "HISS": -5.17, "HSE06, relaxed": -4.45}}, "if_it_parts_into_that_vacancy_and_a_distant_ion": {"added_ions_compared_in_this_cell": 2, "formation_energy_of_the_lowest_at_−1_eV": {"r²SCAN": -3.45, "HSE06": -3.36, "DD-PBE0": -3.79, "HISS": -3.95, "HSE06, relaxed": -3.37}, "its_sum_with_the_neutral_vacancy's_eV": {"r²SCAN": 0.7, "HSE06": 0.55, "DD-PBE0": 0.2, "HISS": 0.44, "HSE06, relaxed": 0.53}, "that_sum_over_the_searched_form_at_−1_eV": {"r²SCAN": -0.8, "HSE06": -0.79, "DD-PBE0": -0.75, "HISS": -0.68, "HSE06, relaxed": -0.8}, "level_(+1/−1)_with_that_sum,_from_the_conduction_edge_eV": {"r²SCAN": 1.04, "HSE06": 0.83, "DD-PBE0": 0.45, "HISS": 0.58, "HSE06, relaxed": 0.8}, "note": "The bare vacancy is shallow in r²SCAN, so the band may take its electrons."}, "notes": ["In r²SCAN, HSE06, DD-PBE0, HISS and relaxed HSE06 it's a shallow donor here, unless the ion can leave its site behind, and this form at −1 is at most metastable."], "note_on_the_runs": "A run of rough relaxations has up to four, with the time of all and the steps of the longest.", "run_times": ["rough r²SCAN relaxations of a search, in our DFT code, 30 runs (168 atoms): 116 to 2,267 s each on 4 vCPUs (AMD EPYC, Intel Xeon).", "relaxations with a learned potential, and not DFT (168 atoms): 10 s on one shared H100.", "r²SCAN relaxation and single point, in our DFT code, 3 runs (168 atoms): 175 to 335 s each on 8 vCPUs (AMD EPYC, Intel Xeon).", "single points in HSE06, DD-PBE0, HISS, with the search for lower states, in our DFT code, 2 runs (168 atoms): 43 to 49 s each on one H100.", "HSE06 relaxation and single point, in our DFT code, 2 runs (168 atoms): 25 to 44 s each on one H100.", "r²SCAN force constants by finite differences, in our DFT code, 3 runs (168 atoms): 211 to 520 s each on 8 vCPUs (AMD EPYC, Intel Xeon).", "the molecule F₂ in each method, with its modes, in our DFT code (2 atoms): 213 s on 8 vCPUs (Intel Xeon).", "the molecule O₂ in each method, in our DFT code (2 atoms): 256 s on 8 vCPUs (AMD EPYC).", "rough r²SCAN relaxations of a search, in our DFT code (168 atoms): 84 s on 8 vCPUs (AMD EPYC).", "single points in HSE06, DD-PBE0, HISS, with the search for lower states, in our DFT code (168 atoms): 48 s on one H200.", "HSE06 relaxation and single point, in our DFT code (168 atoms): 33 s on one H200.", "single points in r²SCAN, HSE06, DD-PBE0, HISS, with the search for lower states, in our DFT code (168 atoms): 124 s on one H200.", "single points in HSE06, with the search for lower states, in our DFT code (168 atoms): 36 s on one H200."]}